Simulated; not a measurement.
{"formula": "Lu2Ge2O7", "space_group": "P-1", "property": "point defect", "of": {"defect": "interstitial H"}, "method": {"name": "r²SCAN supercell at one k-point, searched from several starting structures in PBEsol, corrected for its size, and set against HSE06's band edges", "program": "VASP 6.6.1, with our DFT code for the band edges and the permittivity, and pydefect 0.10.1 for the correction", "known_error": "Hydrogen's levels were 0.07 eV from measured ones on average in eight semiconductors, though in wide gaps it came out deep where a shallow state is also seen; formation energies were 0.5 eV off for Schottky and Frenkel pairs, nearly all in halides, and a like calculation of neutral oxygen vacancies was 0.8 eV off."}, "notes": ["Charges from +1 to −1 were calculated, in a supercell of 88 atoms whose images lie 9.9 Å apart. There, at one mean-value k-point, away from Γ, VASP relaxed eleven defect structures with PBEsol, and then, with r²SCAN, the best at each charge that the defect held. A relaxation stops, often at its first step in the second functional, once it is predicted to gain under 4 meV more in the first or 8 meV in the second, and that gain is counted. One that runs out of steps may have up to 50 meV left. The size correction (after Kumagai and Oba) uses a static permittivity of 11.0 to 14.9 by axis.", "Only its likeliest places were calculated, so a lower one may have been missed. Only the nearest neighbours are listed, so longer bonds may be left out. HSE06 often makes so wide a gap too narrow, by a few tenths of an eV or, in the widest, by over 2 eV, so levels may lie further from one edge or both than is given, and one just inside the true gap may be missed. The edges' error also passes into the formation energies of charged states, and of those with a shallow or localised carrier.", "The remaining notes are on the crystal's structure and ground state.", "The gap in r²SCAN is typically 20 to 30% too narrow, by our tests."], "caution": "Some of these results are doubtful; see the notes after them.", "values": {"host_band_gap_eV": 5.3, "stable_charges": [1, -1], "transition_levels": [{"charges": "+1/-1", "above_valence_band_eV": 3.64, "below_conduction_band_eV": 1.66}], "formation_energy_with_fermi_level_at_valence_band_top_eV": {"+1": -2.22, "-1": 5.07}, "formation_energy_with_fermi_level_in_mid_gap_eV": 0.43, "growth_for_these_energies": {"favours_the_defect": "most", "chemical_potentials_from_elements_at_0_K_eV": {"H": -0.71}, "in_equilibrium_with": ["H₂ gas at 1000 K and 1 bar"]}}, "structure": {"cell": {"a": 6.583, "b": 6.795, "c": 6.824, "alpha": 83.87, "beta": 63.16, "gamma": 82.19}, "sites": [["Lu", "2i", 0.2313, 0.4462, 0.2434], ["Lu", "2i", 0.2447, 0.8444, 0.8366], ["Ge", "2i", 0.2302, 0.9387, 0.3514], ["Ge", "2i", 0.298, 0.3336, 0.7299], ["O", "2i", 0.0385, 0.9008, 0.6403], ["O", "2i", 0.1369, 0.1613, 0.9271], ["O", "2i", 0.1435, 0.4632, 0.5959], ["O", "2i", 0.2555, 0.7657, 0.1692], ["O", "2i", 0.3516, 0.5114, 0.87], ["O", "2i", 0.3921, 0.1442, 0.2453], ["O", "2i", 0.4481, 0.7937, 0.4518]], "relaxed_in": "r²SCAN", "starting_structure": "a calculated one from the Open Quantum Materials Database"}, "ground_state": {"method": "r²SCAN", "program": "our DFT code", "energy_above_hull_meV_per_atom": 46, "magnetic_order": "none"}, "notes_on_the_results": {"notes": ["Aligned by the mean electrostatic potential, HSE06's valence-band top lies 0.82 eV below r²SCAN's, and its conduction-band bottom 0.33 eV above r²SCAN's, whose gap is 4.15 eV with the supercell's settings. Unless it is said below, a deep level stays put while those edges move, so its depth changes by that edge's shift.", "The level (+1/−1) takes more than one electron at once (negative U), and there the charge 0 lies 1.12 eV higher with its electron self-trapped (and its self-interaction taken out).", "At a charge of +1, it has 1 O at 1.00 Å. At a charge of −1, it has 1 Ge at 1.61 Å and 1 Lu at 2.12 Å, and one O atom has moved 1.9 Å away from it.", "These further numbers aren't settled. The distortion that traps the electron costs 1.87 eV, so that its light would peak at 2.89 eV.", "With the Fermi level at the valence-band top, the formation energy is 2.54 eV at a charge of 0. By these runs that charge is never stable.", "H₂ is taken as no richer than at 1000 K and 1 bar, and all else is at 0 K. Steam and hydrogen's other gaseous compounds are counted only as solids at 0 K, so in a crystal that hydrogen reduces easily the true formation energy is higher. With the Fermi level less than 2.22 eV above the valence-band top, or less than 0.24 eV below the conduction-band bottom, its energy is below zero, so it would form until it had pushed the Fermi level back.", "The remaining notes are on the crystal's structure and ground state.", "The crystal's relaxation began in space group P1 with 22 atoms in the primitive cell, and ended within 0.03 Å of the higher symmetry of space group P-1.", "The crystal lies 46 meV per atom above another structure of this formula, one built by analogy with a form of Ho₂Ge₂O₇, in space group Fd-3m.", "Another structure of this formula, a measured one (COD 1563634) in space group P4_12_12, lies 28 meV per atom below the crystal."]}, "run_times": {"this_property": ["Our DFT code, r²SCAN single point (22 atoms, 36 k-points): 20 s on 4 vCPUs (AMD EPYC).", "Our DFT code, r²SCAN single point (22 atoms, 180 k-points): 25 s on 16 vCPUs (AMD EPYC).", "Our DFT code, HSE06 single point with band energies (22 atoms, 3×3×3 k-mesh, bands at 1 k-point): 1.9 min on 16 vCPUs (AMD EPYC).", "Our DFT code, r²SCAN single point with band energies (22 atoms, 80 k-points, bands at 4 k-points): 16 s on 16 vCPUs (AMD EPYC).", "Our DFT code, r²SCAN DFPT Γ-point phonons, permittivity and Born charges with their ground state (22 atoms, 36 k-points, further k-points of its own for the field's response): 54 s on 16 vCPUs (AMD EPYC).", "pydefect, finite-size charge corrections, 15 runs: 2 to 3 s each on 4 vCPUs, summing to 32 s.", "Its runs, timed or not, include those on the perfect crystal, and any on an element, but not those behind its hull of competing phases."]}}